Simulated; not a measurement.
{"formula": "AgNO3", "space_group": "R3c", "property": "Seebeck coefficient against doping and temperature", "of": {"carriers": "holes"}, "method": {"name": "Boltzmann equation at a constant relaxation time, on HSE06's bands with spin–orbit coupling, as our own script fitted them to its levels and r²SCAN's", "program": "The DFT code and BoltzTraP2 26.3.1"}, "notes": ["BoltzTraP2 interpolated the bands from 123 k-points that symmetry leaves distinct, and misses further points near the edges by about 1 meV.", "Each mass is that of one parabolic band with as many holes and the same conductivity or Seebeck coefficient.", "The values without an axis are for grains of all orientations side by side.", "While one sign of carrier conducts, the coefficient depends on how the relaxation time changes with energy, and not on its length. The second set of values has scattering in proportion to the density of states, which in doped crystals missed measurements by more, nearly always falling short, and sometimes had the wrong sign.", "Doping only moves the Fermi level in the static crystal's bands, which is crude at 10²¹ per cm³. Phonon drag and polarons are left out, and whether the crystal can be so doped or so heated isn't calculated.", "The remaining notes are on the crystal's structure and ground state.", "r²SCAN puts Cu's and Ag's filled d levels too high, so such a compound's gap is typically 0.8 to 1.5 eV too narrow, and can close."], "caution": "Some of these results are doubtful; see the notes after them.", "structure": {"cell": {"a": 5.155, "c": 16.388}, "sites": [["Ag", "6a", 0, 0, 0], ["N", "6a", 0, 0, 0.2246], ["O", "18b", 0.1263, 0.3981, 0.3907]], "relaxed_in": "r²SCAN", "starting_structure": "a calculated one from the Materials Project"}, "values": {"net_doping_per_cm3": [1e+18, 1e+19, 1e+20, 1e+21], "seebeck_coefficient_microvolt_per_K": {"300 K": [786, 587, 389, 195], "600 K": [848, 649, 451, 253], "900 K": [876, 678, 480, 281]}, "seebeck_coefficient_with_scattering_by_density_of_states_microvolt_per_K": {"300 K": [750, 551, 354, 161], "600 K": [816, 618, 419, 222], "900 K": [854, 656, 458, 260]}, "seebeck_coefficient_by_axis_microvolt_per_K": {"a": {"300 K": [785, 586, 388, 194], "600 K": [845, 647, 448, 250], "900 K": [873, 674, 476, 277]}, "c": {"300 K": [801, 603, 405, 215], "600 K": [886, 688, 490, 293], "900 K": [916, 718, 520, 321]}}, "conductivity_over_relaxation_time_1e18_per_ohm_m_s": {"300 K": [0.0061, 0.061, 0.61, 5.9], "600 K": [0.0048, 0.048, 0.48, 4.6], "900 K": [0.0038, 0.038, 0.37, 3.6]}, "conductivity_over_relaxation_time_by_axis_1e18_per_ohm_m_s": {"a": {"300 K": [0.0087, 0.087, 0.87, 8.4], "600 K": [0.0067, 0.067, 0.67, 6.5], "900 K": [0.0052, 0.052, 0.52, 5.0]}, "c": {"300 K": [0.00096, 0.0096, 0.095, 0.95], "600 K": [0.00094, 0.0094, 0.094, 0.94], "900 K": [0.00089, 0.0089, 0.089, 0.89]}}, "fermi_level_below_the_valence_band_top_eV": {"300 K": [-0.18, -0.12, -0.06, 0.01], "600 K": [-0.41, -0.29, -0.17, -0.04], "900 K": [-0.66, -0.48, -0.3, -0.12]}, "conductivity_mass_in_electron_masses": {"300 K": [4.6, 4.6, 4.6, 4.8], "600 K": [5.9, 5.9, 5.9, 6.1], "900 K": [7.5, 7.5, 7.5, 7.8]}, "seebeck_mass_in_electron_masses": {"300 K": [9.6, 9.6, 9.6, 9.2], "600 K": [7.8, 7.8, 7.8, 7.5], "900 K": [6.5, 6.5, 6.4, 6.3]}, "highest_power_factor_over_relaxation_time_1e10_W_per_m_K2_s": {"300 K": 22, "600 K": 30, "900 K": 29}, "doping_at_that_power_factor_per_cm3": {"300 K": 1e+21, "600 K": 1e+21, "900 K": 1e+21}, "seebeck_coefficient_at_that_power_factor_microvolt_per_K": {"300 K": 195, "600 K": 253, "900 K": 281}, "gap_of_these_bands_eV": 3.51}, "ground_state": {"method": "r²SCAN", "program": "dft", "energy_above_hull_meV_per_atom": 0, "magnetic_order": "none"}, "notes_on_the_results": {"notes": ["The bands are r²SCAN's, corrected by a fit to HSE06's own levels at 49 k-points. Near the edges the fit misses a point that is left out of it by about 2 meV, on average.", "The bands have a gap of 3.51 eV, against a gap of 2.16 eV in r²SCAN with spin–orbit coupling.", "Within 0.3 eV of their top, the valence bands have maxima at a point near k = (0.27, 0.27, 0) (2 valleys, with one spin), at a point near k = (0.35, 0.31, 0.5) (2 valleys, with one spin, 0.02 eV lower), at a point near k = (0.35, 0.33, 0.12) (2 valleys, with one spin, 0.10 eV lower), at a point near k = (0.33, 0.33, 0.5) (2 valleys, with one spin, 0.10 eV lower) and further off at other points. Here k is in the reciprocal axes of the conventional cell. Valleys with a barrier of under 15 meV between them count as one. Where the coupling parts the spins, a valley that is named for a point may lie beside it.", "The highest power factor is sought among the dopings of 10¹⁷ to 10²¹ per cm³ that give the coefficient the carriers' own sign, and leave the Fermi level within 0.5 eV of the gap. At 300, 600 and 900 K it is still rising at one of those limits."], "on_the_method": {"known_error": "In our only tests with gaps over 1 eV in r²SCAN, on three oxides and TiCoSb, whose gaps reach 2.2 eV, it fell short of all 14 measured coefficients, typically by a third."}}, "run_times": {"this_property": ["r²SCAN+SOC single point with band energies, 2 runs (10 atoms, 108 k-points): 21 s (bands at 113 k-points) and 22 s (bands at 40 k-points) on 16 vCPUs.", "r²SCAN+SOC single point with band energies, 2 runs (10 atoms, 108 k-points): 22 s (bands at 7 k-points) and 25 s (bands at 10 k-points) on 4 vCPUs (AMD EPYC).", "Gaussian-process model of a hybrid's correction to the bands, 3 runs: 1 to 2 s each on 4 vCPUs (Intel Xeon), summing to 5 s.", "HSE06+SOC single point with band energies, 2 runs (10 atoms, 36 k-points, light settings): 2.0 min (bands at 19 k-points) and 2.6 min (bands at 23 k-points) on 16 vCPUs (AMD EPYC).", "BoltzTraP2, band interpolation and Boltzmann transport (10 atoms, 16 bands, 123 irreducible k-points): 10 s on 4 vCPUs (Intel Xeon).", "BoltzTraP2, band interpolation and search for valleys (10 atoms, 16 bands, 123 irreducible k-points): 3 s on 4 vCPUs (Intel Xeon).", "Together these used 89 vCPU-minutes."]}}